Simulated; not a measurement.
{"formula": "MgRu2P2", "space_group": "I4/mmm", "property": "relaxed structure and formation energy", "method": {"name": "r²SCAN", "program": "dft", "known_error": "On compounds other than oxides and halides in our tests, it missed measured formation enthalpies by 0.06 eV per atom and volumes by 1.6% on average. Its competing phases and elements may have used one too. Put on one zero, their energies agreed within 0.13 meV per atom in nine of ten, but about one magnetic run in fifty ended in another state."}, "notes": ["A learned potential took the relaxation's first steps, and DFT finished it. No distortion of lower symmetry was looked for, except any that an order of spins or orbitals brings, so the crystal may be unstable against one.", "The hull is built from a list of measured and predicted phases of these elements, in the same method. Most of those were relaxed by a learned potential and then loosely by DFT, which in a few left the potential's cell as it was.", "In our tests the cohesive energies of 22 transition metals missed by 0.4 eV per atom on average, and a compound carries its elements' errors in proportion.", "The states at the Fermi level are averaged over about 0.1 eV.", "The formation energy is relative to hcp Mg, hcp Ru and black P (measured enthalpies usually start from red P or else from white P, which lies higher).", "Our list of phases has no other structure of this formula, so none was compared."], "values": {"formation_energy_eV_per_atom": -0.723, "energy_above_hull_meV_per_atom": 0, "cohesive_energy_eV_per_atom": 4.94, "band_gap_eV": 0.0, "states_at_fermi_level_per_eV_per_atom": 0.38, "unenhanced_sommerfeld_coefficient_mJ_per_K2_per_mol_of_atoms": 0.91, "density_g_per_cm3": 6.48, "volume_Å3_per_atom": 14.78, "magnetic_order": "none", "dimensions_of_bonding": 3, "is_polar": false, "nearest_neighbours_Å": {"P–P": 2.25, "Ru–P": 2.32, "Mg–Ru": 3.03}, "neighbours": {"Mg": "8 Ru at 3.03 Å and 8 P at 3.08 Å [2 more P at 3.38 Å]", "Ru": "4 P at 2.32 Å, 4 Ru at 2.86 Å and 4 Mg at 3.03 Å [RuP₄ tetrahedron, angles 104 to 122°]", "P": "1 P at 2.25 Å, 4 Ru at 2.32 Å and 4 Mg at 3.08 Å"}, "lowest_mixture_of_other_formulas": [{"formula": "MgRuP", "space_group": "Pnma", "share_of_atoms": 0.6, "formation_energy_eV_per_atom": -0.694, "structure_is_from": "OQMD"}, {"formula": "RuP", "space_group": "Pnma", "share_of_atoms": 0.4, "formation_energy_eV_per_atom": -0.631, "structure_is_from": "the Materials Project"}], "energy_above_that_mixture_meV_per_atom": -54}, "structure": {"cell": {"a": 4.05, "c": 9.011}, "sites": [["Mg", "2a", 0, 0, 0], ["Ru", "4d", 0, 0.5, 0.25], ["P", "4e", 0, 0, 0.3749]], "relaxed_in": "r²SCAN", "before_relaxation": {"source": "a calculated one from the Alexandria database", "space_group": "I4/mmm", "cell": {"a": 4.085, "c": 9.033}, "sites": [["Mg", "2a", 0, 0, 0], ["Ru", "4d", 0, 0.5, 0.25], ["P", "4e", 0, 0, 0.3751]]}}, "notes_on_the_results": {"notes": ["Through its 8 P, Mg shares faces with 4 Mg, edges with 4 Mg and 8 Ru, and corners with 16 Ru. Through its 4 P, Ru shares edges with 4 Mg and 4 Ru, and corners with 8 Mg and 4 Ru (Ru–P–Ru 122°).", "The relaxed crystal is itself among the listed phases, one built by analogy with a form of CaRu₂P₂.", "No lower state came from starting with parallel spins."]}, "run_times": {"relaxation_and_ground_state": ["The learned potential PET-MAD, first guess at the structure, which DFT may not use (5 atoms): 11 s on 4 vCPUs (AMD EPYC).", "r²SCAN single point, 5 runs (5 atoms): from 6 s (432 k-points, light settings) to 8 s (1,152 k-points) on 4 vCPUs (AMD EPYC), summing to 36 s.", "r²SCAN relaxation, 2 runs (5 atoms, 6 steps): 11 s (512 k-points) and 13 s (1,152 k-points) on 4 vCPUs (AMD EPYC).", "r²SCAN single point with band energies (5 atoms, 600 k-points, bands at 278 k-points): 12 s on 4 vCPUs (AMD EPYC).", "Together these used 5.5 vCPU-minutes."]}}